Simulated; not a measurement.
{"formula": "Cs2Ni3S4", "space_group": "P6_3/mmc", "property": "point defect", "of": {"defect": "Sr on Cs's site"}, "method": {"name": "HSE06 supercell at one k-point, with the atoms held where r²SCAN+rVV10 left them after a search in PBEsol, and corrected for its size", "program": "VASP 6.6.1, with our DFT code for the band gap and the permittivities, our DFT code for the step to the valence-band top, and pydefect 0.10.1 for the correction", "known_error": "Twenty donors' levels were 0.13 eV from measured ones on average, but the eight deeper than 0.1 eV were 0.3 off and the worst 1.2. Any check of this hybrid's levels against measurement, here or in the notes, used r²SCAN's step from the supercell's highest filled level to the valence-band top. None was repeated with the hybrid's own step, which is used here. That step is calculated in our DFT code, and is taken to be the same in VASP."}, "notes": ["Charges from +1 to −1 were calculated, in a supercell of 54 atoms whose images lie 10.1 Å apart. There, at one mean-value k-point, away from Γ, VASP relaxed ten defect structures with PBEsol, and then, with r²SCAN+rVV10, the best at each charge that the defect held. A relaxation stops, often at its first step in the second functional, once it is predicted to gain under 4 meV more in the first or 8 meV in the second, and that gain is counted. One that runs out of steps may have up to 50 meV left. The size correction (after Kumagai and Oba) uses a static permittivity of 6.4 to 8.9 by axis.", "Only the nearest neighbours are listed, so longer bonds may be left out.", "The remaining notes are on the crystal's structure and ground state.", "The gap in r²SCAN+rVV10 is typically 20 to 30% too narrow, by our tests."], "caution": "Some of these results are doubtful; see the notes after them.", "values": {"host_band_gap_eV": 2.38, "stable_charges": [1, 0], "further_charges_may_be_stable": true, "transition_levels": [{"charges": "+1/0", "above_valence_band_eV": 1.18, "below_conduction_band_eV": 1.2}]}, "structure": {"cell": {"a": 5.81, "c": 14.951}, "sites": [["Cs", "4f", "1/3", "2/3", 0.0877], ["Ni", "6h", 0.8337, 0.6674, 0.25], ["S", "4e", 0, 0, 0.1548], ["S", "4f", "1/3", "2/3", 0.6548]], "relaxed_in": "r²SCAN+rVV10", "starting_structure": "a calculated one from the Materials Project"}, "ground_state": {"method": "r²SCAN+rVV10", "program": "our DFT code", "energy_above_hull_meV_per_atom": 0, "magnetic_order": "none"}, "notes_on_the_results": {"notes": ["VASP then ran HSE06 on two of the defect's structures and on the perfect cell, with the atoms held. Those are the states that were stable in r²SCAN or might become so, and the hybrid hasn't tested any other charge. The valence-band top is the perfect cell's highest level, moved by HSE06's own step from its k-point to the true top, and the gap of 2.4 eV is HSE06's by our DFT code. The step from the perfect cell's highest filled level to the valence-band top is 0.19 eV, by two HSE06 runs in our DFT code on r²SCAN+rVV10's structures: the perfect supercell at its one k-point, and the crystal's own cell on a k-mesh. Having only one k-point shifts that level, usually downwards through the exact exchange, and counting the step from it cancels that error.", "As the Fermi level rises through the gap, the defect's charge goes from +1 to 0. (+1/0) lies 1.18 eV above the valence-band top and 1.20 eV below the conduction-band bottom. No negative state was found to be stable in the gap (but no starting structure put a second electron into the first one's distortion).", "Counting from the valence-band top, the study from r²SCAN+rVV10's energies, in the same gap, has (+1/0) at 1.51 eV. That study's energy at a charge of 0 isn't plain r²SCAN's, whose self-interaction tends to spread a carrier. The trapped electron's energy is taken from its orbital, as calculated in the same structure without that carrier. Not all of that study's levels are settled.", "At a charge of +1, it has 6 Ni at 3.33 Å, 6 S at 3.32 Å and 1 Cs at 4.29 Å, where Cs had 7 S at 3.50 to 3.63 Å, 6 Ni at 3.79 Å and 3 Cs at 4.26 Å (of which 3 Cs are now 4.77 Å away and 1 S is now 4.26 Å away), and lies 0.7 Å off the site. At a charge of 0, with one unpaired electron and 84% of the atoms' spin on one Ni, it has 6 S at 3.22 to 3.33 Å and 6 Ni at 3.32 Å, where Cs had 7 S at 3.50 to 3.63 Å, 6 Ni at 3.79 Å and 3 Cs at 4.26 Å (of which 3 Cs are now 4.74 Å away and 1 S is now 4.29 Å away), and lies 0.8 Å off the site.", "With self-interaction taken out, the study in r²SCAN traps an electron 0.87 eV from the conduction-band bottom, at a charge of 0. Methods can differ by half an eV or more on such a carrier, even on one structure.", "At a charge of −1 the extra electrons spread widely from each of the search's usual starting structures that settled in PBEsol, whose conduction band lies too low. So four distorted starting structures were relaxed again at a k-point where that band lies 0.25 eV higher. None gave a settled structure with those electrons localised in the gap. A DX centre isn't ruled out.", "Another form of this crystal is 3 meV per atom lower, so this one may be unstable to a distortion that this supercell can't hold."]}, "run_times": {"this_property": ["Our DFT code, r²SCAN single point, 2 runs (18 atoms): 14 s (32 k-points) and 19 s (147 k-points) on 4 vCPUs (AMD EPYC).", "Our DFT code, r²SCAN single point with band energies, 3 runs (18 atoms, 32 k-points): from 10 s (bands at 33 k-points) to 11 s (bands at 42 k-points) on 16 vCPUs (AMD EPYC), summing to 31 s.", "Our DFT code, HSE06 single point with band energies (18 atoms, 50 k-points, bands at 3 k-points): 3.4 min on 16 vCPUs (AMD EPYC).", "Our DFT code, r²SCAN single point with band energies (18 atoms, 50 k-points, bands at 4 k-points): 12 s on 4 vCPUs (AMD EPYC).", "Our DFT code, r²SCAN DFPT Γ-point phonons, permittivity and Born charges with their ground state (18 atoms, 81 k-points, further k-points of its own for the field's response): 85 s on 16 vCPUs (AMD EPYC).", "pydefect, finite-size charge corrections, 13 runs: 2 to 3 s each on 4 vCPUs, summing to 32 s.", "Our DFT code, HSE06 single point of the perfect supercell for the step to the valence-band top (54 atoms, 1 k-point): 13 s on 16 vCPUs (Intel Xeon).", "Our DFT code, HSE06 single point with band edges for the step to the valence-band top (18 atoms, 50 k-points): 20 s on 16 vCPUs (Intel Xeon).", "Its runs, timed or not, include those on the perfect crystal, and the semilocal search for the defect's structures."]}}